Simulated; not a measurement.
{"formula": "AcPtI", "space_group": "P-3m1", "property": "orbital make-up of the electronic states", "method": {"name": "r²SCAN+rVV10, with Löwdin's projections of the states", "program": "our DFT code", "known_error": "In our tests on 61 crystals, our DFT code and VASP agreed within 0.05 eV on a centre and 1 point on a share nine times in ten, but another choice of orbitals often changes a share by 10 to 60% of itself, and typically moves a centre by 0.1 eV, or by 0.3 for an early metal's d and 0.7 for a metal's p."}, "notes": ["Our DFT code projects the states on free atoms' orbitals, made orthogonal by Löwdin's method, and our own script averages over energy, so counts and shares are approximate.", "A shell's centre is the mean energy of the middle 80% of its filled states, over all its element's atoms, and its marks are the means around their 10% and 90% points. Its count includes its share of the bonds, so a formally empty shell has one too.", "Energies are from the valence-band top, and states are counted down to −12 eV, or −17 for Ac 6d and I 5p. A shell may have gaps between its marks, so its centre is a mean and needn't be a level. Weight in a distant band can pull a mark far out, and the centre too.", "The shares of the highest filled and the lowest empty state are means over any states that are degenerate with them. Those within 0.3 eV can differ, since a flatter band nearby can outweigh that state.", "The rest of the states lies in shells that aren't named, such as most elements' outer s, or in no orbital, as between the atoms. At the lowest empty state it is so large that the named shells are a poor description. Most metals' empty p shells aren't projected on, so their neighbours' counts and shares take in part of that weight.", "The d shell of Ac is wide enough to take in part of the neighbours' states, so its weight in the filled states can be too high.", "The f shell of Ac is empty in the free atom, so its count is mixed in from other states, and its weight in the filled states depends much on the projection.", "r²SCAN puts the empty f levels of Ac too low, so their share of the lowest empty states can be too high.", "These states are calculated without spin–orbit coupling, which would split I 5p and Pt 5d."], "caution": "The crystal's structure or ground state is in some doubt; see the notes after the results.", "values": {"filled_shells": {"Pt 5d": {"electrons_per_atom": 9.0, "centre_eV": -2.7, "lower_mark_eV": -4.2, "upper_mark_eV": -0.9}, "Ac 6d": {"electrons_per_atom": 1.9, "centre_eV": null, "lower_mark_eV": null, "upper_mark_eV": -0.4}, "Ac 5f": {"electrons_per_atom": 0.4, "centre_eV": -2.66, "lower_mark_eV": -4.2, "upper_mark_eV": -0.7}, "I 5p": {"electrons_per_atom": 5.2, "centre_eV": -3.14, "lower_mark_eV": -4.0, "upper_mark_eV": -2.3}}, "shares_within_0.3_eV_of_the_valence_band_top_percent": {"Pt 5d": 49, "Ac 6d": 25, "I 5p": 5, "Ac 5f": 3, "the rest": 18}, "shares_within_0.3_eV_of_the_conduction_band_bottom_percent": {"Ac 6d": 46, "Pt 5d": 15, "Ac 5f": 8, "I 5p": 7, "the rest": 25}, "shares_of_the_highest_filled_state_percent": {"Ac 6d": 35, "Pt 5d": 28, "I 5p": 7, "Ac 5f": 4, "the rest": 26}, "shares_of_the_lowest_empty_state_percent": {"Ac 5f": 14, "I 5p": 11, "Ac 6d": 8, "Pt 5d": 7, "the rest": 60}}, "structure": {"cell": {"a": 4.527, "c": 11.768}, "sites": [["Pt", "2d", "1/3", "2/3", 0.0304], ["Ac", "2c", 0, 0, 0.1689], ["I", "2d", "1/3", "2/3", 0.6417]], "relaxed_in": "r²SCAN+rVV10", "starting_structure": "a calculated one from the Alexandria database"}, "ground_state": {"method": "r²SCAN+rVV10", "program": "our DFT code", "energy_above_hull_meV_per_atom": 11, "magnetic_order": "none"}, "notes_on_the_results": {"notes": ["Part of Ac 6d lies far down, among the s bands, which pull its lower mark down to −8.0 eV, and can pull its centre too, which comes out at −3.04 eV, so neither is given as a value.", "The remaining notes are on the crystal's structure and ground state.", "The crystal's relaxation began in space group C2/m with 6 atoms in the primitive cell, and ended within 0.03 Å of the higher symmetry of space group P-3m1.", "In our tests on compounds of Rh, Ir, Pd, Pt or Au with oxygen or a halogen, so narrow a gap in r²SCAN+rVV10 was typically 45 to 65% narrower than HSE06's, which may itself be too wide."]}, "run_times": {"this_property": ["Our DFT code, r²SCAN+rVV10 single point with density of states (6 atoms, 147 k-points, 980-point k-mesh for the density of states): 55 s on 16 vCPUs (Intel Xeon)."]}}